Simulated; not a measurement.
{"formula": "SnO", "space_group": "P4/nmm", "property": "Mössbauer parameters", "of": {"nucleus": "119Sn"}, "method": {"name": "r²SCAN+rVV10", "program": "dft", "known_error": "These runs use's own PAW data, which differ from the ground state's."}, "notes": ["The parameters are for atoms at rest. Velocities are for the γ ray of 23.87 keV. The splitting has the sign of eQVzz, for the excited level's tabulated quadrupole moment Q of −132 mb (Stone, IAEA, INDC(NDS)-0833, 2021).", "The isomer shift is against CaSnO₃ or SnO₂, from the density at the nucleus by a straight line that is fitted to the measured shifts of 27 sites. How well it ranks similar crystals hasn't been tested.", "Spin–orbit coupling is left out, which can move the gradients at and beside Sn. In our tests it moved some heavy elements' by next to nothing, and Bi's in Bi₂Se₃ by over half."], "caution": "The crystal's structure or ground state is in some doubt; see the notes after the results.", "values": {"sites": {"Sn": {"isomer_shift_mm_per_s": 2.67, "quadrupole_splitting_mm_per_s": 1.67, "Vzz_1e21_V_per_m2": -20.1, "asymmetry": 0, "Vzz_axis": "along c"}}}, "structure": {"origin_choice": 2, "cell": {"a": 3.794, "c": 4.768}, "sites": [["Sn", "2c", 0.25, 0.25, 0.2403], ["O", "2a", 0.75, 0.25, 0]], "relaxed_in": "r²SCAN+rVV10", "starting_structure": "a measured one from the Crystallography Open Database"}, "measured": ["The measured isomer shift of its Sn atoms is 2.67 mm/s, against BaSnO₃, at room temperature, by Mössbauer spectroscopy, on a bulk sample (Barros et al., Nanomaterials, 2019).", "The measured quadrupole splitting of its Sn atoms is 1.34 mm/s, at room temperature, by Mössbauer spectroscopy, on a bulk sample (Barros et al., Nanomaterials, 2019)."], "ground_state": {"method": "r²SCAN+rVV10", "program": "dft", "energy_above_hull_meV_per_atom": 39, "magnetic_order": "none"}, "notes_on_the_results": {"notes": ["By Löwdin's projections in the DFT code, Sn's valence shell holds 1.56 s and 1.61 p electrons, of which the p orbital along the axis of Vzz holds 0.71 electrons, and the two across it 0.45 each on average. These counts move charge from anions to cations, so they compare only between sites with like neighbours, and to about 0.03 electron. In our tests such counts followed large changes of a gradient, but not always those of about 10%. In a few test crystals an s electron was worth about +3.6 mm/s of shift, and a p electron −0.4.", "The remaining notes are on the crystal's structure and ground state.", "Only estimates put some other structures of this formula higher, so one may still be lower. They rest partly on a stored DFT result in the DFT code's r²SCAN+rVV10, and partly on structures that a learned potential relaxed, and DFT didn't.", "The ground state's bands, in r²SCAN+rVV10, touch or overlap only slightly, and that functional can close a real gap."]}, "run_times": {"this_property": ["r²SCAN+rVV10 single point with electric field gradients (4 atoms, 14,112 k-points): 43 s on 4 vCPUs (Intel Xeon).", "r²SCAN+rVV10 single point with electric field gradients on a coarser k-mesh as a check (4 atoms, 5,400 k-points): 12 s on 4 vCPUs (Intel Xeon).", "r²SCAN+rVV10 single point (4 atoms, 588 k-points): 3 s on 4 vCPUs (AMD EPYC).", "Together these used 3.9 vCPU-minutes."]}}